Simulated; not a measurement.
{"formula": "La3AgIn2", "space_group": "P4/mmm", "property": "a calculation that gave no result", "of": {"calculation": "magnetocrystalline anisotropy", "settings": {"functional": "r2SCAN", "self-consistent": false}}, "method": {"name": "magnetocrystalline anisotropy, for the crystal as relaxed in r²SCAN", "program": "dft"}, "caution": "The crystal's structure or ground state is in some doubt; see the notes after the results.", "structure": {"cell": {"a": 3.76, "c": 12.664}, "sites": [["La", "1a", 0, 0, 0], ["La", "2g", 0, 0, 0.3435], ["Ag", "1d", 0.5, 0.5, 0.5], ["In", "2h", 0.5, 0.5, 0.1747]], "relaxed_in": "r²SCAN", "starting_structure": "a calculated one from the Alexandria database"}, "ground_state": {"method": "r²SCAN", "program": "dft", "energy_above_hull_meV_per_atom": 19, "magnetic_order": "ferromagnetic", "kind_of_order_is_decided_in_this_method": false}, "notes_on_the_results": {"notes": ["The anisotropy is not settled, since the spins' response to spin–orbit coupling could not be solved.", "The remaining notes are on the crystal's structure and ground state.", "The magnetic order is undecided, since a rougher run with opposed spins, which are slight within the atomic spheres, ended near or below parallel spins and wasn't followed up. DFT often gives a metal weak moments that the real one lacks, so this one's may not be real."]}, "run_times": {"this_calculation": ["r²SCAN single point with force-theorem magnetic anisotropy, stopped by an error (6 atoms, 200 k-points, spin-polarised): 27 s on 16 vCPUs (AMD EPYC)."]}}